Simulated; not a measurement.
{"formula": "LaRu2GeP", "space_group": "I4mm", "property": "orbital make-up of the electronic states", "method": {"name": "r²SCAN, with Löwdin's projections of the states", "program": "our DFT code", "known_error": "In our tests on 61 crystals, our DFT code and VASP agreed within 0.05 eV on a centre and 1 point on a share nine times in ten, but another choice of orbitals often changes a share by 10 to 60% of itself, and typically moves a centre by 0.1 eV, or by 0.3 for an early metal's d and 0.7 for a metal's p."}, "notes": ["Our DFT code projects the states on free atoms' orbitals, made orthogonal by Löwdin's method, and our own script averages over energy, so counts and shares are approximate.", "A shell's centre is the mean energy of the middle 80% of its filled states, over all its element's atoms, and its marks are the means around their 10% and 90% points. Its count includes its share of the bonds, so a formally empty shell has one too.", "Energies are from the Fermi level, and states are counted down to −12 eV, or −17 for La 5d, Ge 4s, Ge 4p and P 3p. A shell may have gaps between its marks, so its centre is a mean and needn't be a level. Weight in a distant band can pull a mark far out, and the centre too.", "Densities of states are of both spins, and are converged to about 5%, except beside narrow peaks and in dips. Those at the Fermi level are averaged over about 0.1 eV, so beside a steep edge they take in its tail.", "The rest of the states lies in shells that aren't named, such as most elements' outer s, or in no orbital, as between the atoms. Most metals' empty p shells aren't projected on, so their neighbours' counts and shares take in part of that weight.", "The d shell of La is wide enough to take in part of the neighbours' states, so its weight in the filled states and at the Fermi level can be too high.", "The f shell of La is empty in the free atom, so its count is mixed in from other states, and its weight in the filled states and at the Fermi level depends much on the projection."], "structure": {"cell": {"a": 4.176, "c": 10.287}, "sites": [["La", "2a", 0, 0, 0], ["Ru", "4b", 0, 0.5, 0.2394], ["Ge", "2a", 0, 0, 0.3641], ["P", "2a", 0, 0, 0.6397]], "relaxed_in": "r²SCAN", "starting_structure": "a calculated one from the Open Quantum Materials Database"}, "values": {"filled_shells": {"La 5d": {"electrons_per_atom": 2.1, "centre_eV": -2.96, "lower_mark_eV": null, "upper_mark_eV": -0.5}, "La 4f": {"electrons_per_atom": 0.2, "centre_eV": -2.08, "lower_mark_eV": -5.4, "upper_mark_eV": -0.3}, "Ru 4d": {"electrons_per_atom": 7.4, "centre_eV": -2.74, "lower_mark_eV": -5.5, "upper_mark_eV": -1.0}, "Ge 4s": {"electrons_per_atom": 1.3, "centre_eV": -9.36, "lower_mark_eV": -10.0, "upper_mark_eV": -5.4}, "Ge 4p": {"electrons_per_atom": 2.7, "centre_eV": -3.59, "lower_mark_eV": -5.7, "upper_mark_eV": -1.4}, "P 3p": {"electrons_per_atom": 3.3, "centre_eV": -4.8, "lower_mark_eV": -6.1, "upper_mark_eV": -2.1}}, "states_at_the_fermi_level_per_eV_per_atom": 0.46, "mean_states_per_eV_per_atom_in_ranges_from_the_fermi_level": {"−1.5 to 0 eV": 0.63, "−0.3 to 0 eV": 0.39, "0 to 0.3 eV": 0.41, "0 to 1.5 eV": 0.62}, "shares_at_the_fermi_level_percent": {"Ru 4d": 39, "La 5d": 30, "Ge 4p": 10, "P 3p": 6, "La 4f": 4, "Ge 4s": 1, "the rest": 10}, "states_at_the_fermi_level_per_eV_per_atom_of_its_element": {"La 5d": 0.69, "La 4f": 0.086, "Ru 4d": 0.45, "Ge 4s": 0.025, "Ge 4p": 0.22, "P 3p": 0.15}}, "ground_state": {"method": "r²SCAN", "program": "our DFT code", "energy_above_hull_meV_per_atom": 0, "magnetic_order": "none"}, "notes_on_the_results": {"notes": ["Part of La 5d lies far down, among the s bands, which pull its lower mark down to −8.3 eV, so that isn't given as a value.", "Within 1.5 eV of the Fermi level the density of states, per eV and atom and averaged over about 0.1 eV, is highest (1.27) at +1.40 eV. Within 1.5 eV of the Fermi level it is lowest (0.33) at +0.45 eV."]}, "run_times": {"this_property": ["Our DFT code, r²SCAN single point with density of states (5 atoms, 9×9×9 k-mesh, 17×17×17 k-mesh for the density of states): 61 s on 4 vCPUs (AMD EPYC)."]}}